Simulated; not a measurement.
{"formula": "Ce2ReC2", "space_group": "Pnma", "property": "magnetic ground state among collinear orders", "method": {"name": "r²SCAN", "program": "dft", "known_error": "On compounds of Ce, Yb and the actinides in our tests, it told rightly whether a magnet has a net moment or is an antiferromagnet in 29 of 41, and gave moments to 30 of 43 that have no magnetic order."}, "notes": ["The moments are spins alone, and a site's is that within a sphere whose radius is about 0.4 of its atom's shortest bond.", "A label such as Ce1 counts that element's sites, in the structure's order.", "The values with spin–orbit coupling rest on a further run, with no atom moved and the spins started along c. All the others leave it out.", "r²SCAN leaves the 4f electron of trivalent Ce at the Fermi level, which can make an insulator a metal. A partly filled 4f shell has several states in r²SCAN, and a calculation can end in one that is up to 0.1 eV per atom above the lowest.", "r²SCAN can give a metal moments that are too large, or that the real one lacks, and can choose the wrong order.", "The moment on Ce is the spin alone, without the orbital moment, which opposes the spin and is usually larger."], "caution": "Some of these results are doubtful; see the notes after them.", "structure": {"cell": {"a": 6.555, "b": 5.301, "c": 10.002}, "sites": [["Ce", "4c", 0.0203, 0.25, 0.2247], ["Ce", "4c", 0.1973, 0.25, 0.5455], ["Re", "4c", 0.232, 0.25, 0.861], ["C", "4c", 0.3223, 0.25, 0.0473], ["C", "4c", 0.4704, 0.25, 0.7433]], "relaxed_in": "r²SCAN", "starting_structure": "a calculated one from the Materials Project"}, "values": {"magnetic_order": "antiferromagnetic", "kind_of_order_is_decided_in_this_method": false, "net_moment_μB_per_formula_unit": 0.0, "site_moments_μB": {"Ce1": [0.6, -0.6], "Ce2": [0.51, -0.51], "Re": [0.05, -0.05]}, "with_spin_orbit": {"sizes_of_spin_moments_μB": {"Ce": 0.5}}, "without_it_on_the_same_k_points": {"sizes_of_spin_moments_μB": {"Ce": 0.54}}, "list_of_orders": [{"order": "the ground state's order (spins opposed in none of the Ce1–Ce1 pairs at 3.32 Å, all of the Ce1–Ce2 pairs at 3.70 Å and none of the Ce2–Ce2 pairs at 5.24 Å)", "energy_meV_per_magnetic_atom": -1.7}, {"order": "spins opposed in none of the Ce1–Ce1 pairs at 3.32 Å, half of the Ce1–Ce2 pairs at 3.70 Å and all of the Ce2–Ce2 pairs at 5.24 Å", "energy_meV_per_magnetic_atom": -0.1}, {"order": "parallel spins", "energy_meV_per_magnetic_atom": 0}, {"order": "spins opposed in all of the Ce1–Ce1 pairs at 3.32 Å, half of the Ce1–Ce2 pairs at 3.70 Å and none of the Ce2–Ce2 pairs at 5.24 Å (0.4 μB on Ce)", "energy_meV_per_magnetic_atom": 12.0}]}, "ground_state": {"method": "r²SCAN", "program": "dft", "energy_above_hull_meV_per_atom": 0}, "notes_on_the_results": {"notes": ["By their coarse meshes of k-points, the list's energies can be several meV off.", "The magnetic order is undecided, since the lowest states are too close to rank with confidence. One of them has a net moment of 1.4 μB per formula unit, and the values are for another. Spins are parallel out to 3.43 Å, and opposed in all of the Ce1–Ce2 pairs at 3.70 Å and in all at 3.79 Å. The spins form alternating (010) layers, 2.7 Å apart.", "This is the lowest state found from 53 collinear starts. The list's distances and energies, per Ce, are from rougher runs with fewer k-points, on the structure relaxed from parallel spins. With the full k-points, and relaxed only where that promised a gain, this state lies 1.3 meV per Ce below parallel spins. Relaxing this order promised next to no gain, so its structure is the one to which the parallel start relaxed. The list leaves out further states, from +0.7 up."]}}